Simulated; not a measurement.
{"formula": "C6H14O9", "space_group": "C2/c", "property": "orbital make-up of the electronic states", "method": {"name": "r²SCAN+rVV10, with Löwdin's projections of the states", "program": "our DFT code", "known_error": "In our tests on 61 crystals, our DFT code and VASP agreed within 0.05 eV on a centre and 1 point on a share nine times in ten, but another choice of orbitals often changes a share by 10 to 60% of itself, and typically moves a centre by 0.1 eV, or by 0.3 for an early metal's d and 0.7 for a metal's p."}, "notes": ["Our DFT code projects the states on free atoms' orbitals, made orthogonal by Löwdin's method, and our own script averages over energy, so counts and shares are approximate.", "A shell's centre is the mean energy of the middle 80% of its filled states, over all its element's atoms, and its marks are the means around their 10% and 90% points. Its count includes its share of the bonds, so a formally empty shell has one too.", "What a shell has below the lowest energy that is counted, as in the 2s bands of N, O and F, is left out, so its count can be short.", "Energies are from the valence-band top, and states are counted down to −12 eV. A shell may have gaps between its marks, so its centre is a mean and needn't be a level. Weight in a distant band can pull a mark far out, and the centre too.", "The shares of the highest filled and the lowest empty state are means over any states that are degenerate with them. Those within 0.3 eV can differ, since a flatter band nearby can outweigh that state.", "The rest of the states lies in shells that aren't named, such as most elements' outer s, or in no orbital, as between the atoms.", "The remaining notes are on the crystal's structure and ground state.", "In a crystal of molecules, the gap in r²SCAN+rVV10 was typically 35 to 45% narrower than by G₀W₀ in our tests."], "values": {"filled_shells": {"C 2p": {"electrons_per_atom": 2.7, "centre_eV": -4.2, "lower_mark_eV": -8.6, "upper_mark_eV": -1.5}, "H 1s": {"electrons_per_atom": 0.5, "centre_eV": -4.97, "lower_mark_eV": -9.1, "upper_mark_eV": -1.8}, "O 2p": {"electrons_per_atom": 4.4, "centre_eV": -3.68, "lower_mark_eV": -8.0, "upper_mark_eV": -0.4}}, "shares_within_0.3_eV_of_the_valence_band_top_percent": {"O 2p": 85, "C 2p": 10, "H 1s": 3, "the rest": 2}, "shares_within_0.3_eV_of_the_conduction_band_bottom_percent": {"O 2p": 71, "H 1s": 6, "C 2p": 5, "the rest": 19}, "shares_of_the_highest_filled_state_percent": {"O 2p": 76, "C 2p": 17, "H 1s": 5, "the rest": 3}, "shares_of_the_lowest_empty_state_percent": {"O 2p": 64, "H 1s": 10, "C 2p": 6, "the rest": 21}}, "structure": {"cell": {"a": 7.261, "b": 9.096, "c": 13.699, "beta": 92.72}, "sites": [["C", "8f", 0.057, 0.042, 0.401], ["C", "8f", 0.1437, 0.0137, 0.0777], ["C", "8f", 0.1838, 0.0455, 0.9715], ["H", "8f", 0.0279, 0.4967, 0.8321], ["H", "8f", 0.0669, 0.2643, 0.6692], ["H", "8f", 0.0814, 0.0114, 0.3257], ["H", "8f", 0.083, 0.1595, 0.4099], ["H", "8f", 0.1111, 0.3101, 0.2578], ["H", "8f", 0.1645, 0.1634, 0.9601], ["H", "8f", 0.1723, 0.4804, 0.04], ["O", "4e", 0, 0.3705, 0.25], ["O", "8f", 0.0607, 0.4075, 0.8717], ["O", "8f", 0.1543, 0.1839, 0.6872], ["O", "8f", 0.1995, 0.1341, 0.5904], ["O", "8f", 0.244, 0.106, 0.1453]], "relaxed_in": "r²SCAN+rVV10", "starting_structure": "a measured one from the Crystallography Open Database"}, "ground_state": {"method": "r²SCAN+rVV10", "program": "our DFT code", "energy_above_hull_meV_per_atom": 511, "magnetic_order": "none"}, "notes_on_the_results": {"notes": ["The remaining notes are on the crystal's structure and ground state.", "Its volume ends 5% smaller than in the measured structure from which it began. The calculation leaves out thermal and zero-point expansion."]}, "run_times": {"this_property": ["Our DFT code, r²SCAN+rVV10 single point with density of states (58 atoms, 75 k-points, 400-point k-mesh for the density of states): 57 s on 16 vCPUs (AMD EPYC)."]}}